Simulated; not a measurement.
{"formula": "YRhO3", "space_group": "C2/c", "property": "band gap", "method": {"name": "HSE06, without phonons or spin–orbit coupling, but for the values that name the coupling", "program": "dft", "known_error": "In our tests on 13 compounds of Ru, Rh or Os without moments, to which it gave under 2.3 eV, HSE06's gap was always wider than the measured one, by 0.35 eV on average."}, "notes": ["If this gap lies between the filled and the empty d levels of Rh, excitations within that shell can absorb light far below it.", "Coordinates of k are in the reciprocal axes of the conventional cell."], "caution": "The crystal's structure or ground state is in some doubt; see the notes after the results.", "structure": {"cell": {"a": 9.795, "b": 5.483, "c": 9.269, "beta": 110.15}, "sites": [["Y", "8f", 0.1426, 0.186, 0.6345], ["Rh", "4c", 0.25, 0.25, 0], ["Rh", "4e", 0, 0.272, 0.25], ["O", "8f", 0.0662, 0.2282, 0.0613], ["O", "8f", 0.1489, 0.4622, 0.8179], ["O", "8f", 0.176, 0.0478, 0.3625]], "relaxed_in": "r²SCAN", "starting_structure": "a calculated one from the Alexandria database"}, "values": {"band_gap_eV": 2.62, "gap_type": "direct", "valence_top_at": "Γ", "conduction_bottom_at": "Γ", "least_direct_gap_eV": 2.62, "band_gap_with_spin_orbit_eV": 2.61}, "ground_state": {"method": "r²SCAN", "program": "dft", "energy_above_hull_meV_per_atom": 86, "band_gap_eV": 1.18, "magnetic_order": "none"}, "notes_on_the_results": {"notes": ["The valence bands are as high at a point near k = (0.5, 0, −0.5), to within 0.01 eV.", "The gap with spin–orbit coupling is HSE06's, less the 0.01 eV that the coupling takes from the gap in r²SCAN on this structure.", "The remaining notes are on the crystal's structure and ground state.", "The crystal lies 86 meV per atom above another structure of this formula, one from the Materials Project in space group Pnma."]}, "run_times": {"this_property": ["HSE06 single point with band energies (20 atoms, 64 k-points, bands at 6 k-points): 50 s on 16 vCPUs (Intel Xeon).", "r²SCAN+SOC single point with band energies (20 atoms, 48 k-points, with a search for the band edges over many further k-points): 14 s on 16 vCPUs (AMD EPYC).", "Together these used 17 vCPU-minutes.", "Of these, the runs added for a study of the band edges with spin–orbit coupling (methods run: r²SCAN+SOC) used 3.7 vCPU-minutes.", "A calculation may also rest on runs that weren't added for it."]}}